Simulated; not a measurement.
{"reaction": "[Cu(H₂O)₆]²⁺ + I⁻ ⇌ [CuI(H₂O)₄]⁺ + 2 H₂O", "what": "Binding of I⁻, to give Cu(II) with 1 × iodide, at a net charge of +1", "ligand": {"name": "iodide", "as_a_neutral_molecule": "HI", "SMILES_without_its_movable_protons,_and_with_its_donors_numbered": "[I-:1]"}, "about": "An equilibrium in water at 25 °C and infinite dilution, of the sort that decides what wet etches, cleans and polishes dissolve and keep in solution. A complex here has one central atom, and is given in its lowest form found, with whatever number of bound waters that has. Ions and ligands are crossed to fill series, so many of these species would really precipitate, polymerise or react further, or form too slowly to be seen, and none of that is considered.", "series": ["Binding of I⁻, to give M(II) with 1 × iodide, at a net charge of +1", "Binding of L, with a charge of −1, to give Cu(II) with 1 × L, at a net charge of +1", "Binding of I⁻, to give Cu(II) with n × iodide, at a net charge of +2 − n"], "method": {"solvent": "There are two models of the water, both inside a continuum. The fuller one gives each solute 12 explicit outer waters, beyond any that are bound to its centre. The other has no outer waters. The continuum has no hydrogen bonds, and hydrates small or highly charged ions too weakly, so without outer waters a reaction that neutralises charge is often too favourable by many powers of ten.", "structures": "The learned potential OrbMol-v2, with a cheap continuum and corrections from DFT, searched the number of bound waters, the donors, the protons' places, the shape and the conformation. The lowest forms were then relaxed in B3LYP-D4 by PySCF, in C-PCM water with SMD's radii, with def2-SVP on H to F, def2-TZVP on heavier atoms (less the main groups' f functions), and diffuse functions on N, chalcogens and halogens. They were ranked by their free energy in ωB97M-V, the main method, less 8 kJ/mol for each bound water, which is our estimate of its gain from outer waters. The lowest was given outer waters, as were any close second and any likely form with one or two more bound waters, which may last only among outer ones. The lowest of those was then taken, by that method and the potential's vibrations, or by DFT's own where those were in doubt. It's used in every method. The model with no outer waters uses the form from which that cluster was begun, which needn't be its own lowest. Except under its clusters, a species is described below as it is with no outer waters.", "outer_waters": "The learned potential searched about 250 arrangements of the outer waters on that form, and B3LYP-D4 relaxed the whole of the likeliest cluster in which the solute keeps its protons and ligands. Its vibrations are from one-sided differences of DFT's forces, less the potential's estimate of their anharmonic error. A solute X has the chemical potential of X(H₂O)₁₂, less that of (H₂O)₁₂ at a twelfth of the liquid's concentration. One minimum so stands for the liquid's many arrangements. Bound waters may come off as it relaxes, which leaves more than 12 outer ones, and those further ones are subtracted at water's own chemical potential. The solute's conformation isn't searched again among the waters, so it may keep an inner hydrogen bond that they would really open. A free ligand, or an ion with only water's ligands, usually has the mean of two or three independent searches. Any CCSD(T) value with outer waters is ωB97M-V's, plus what CCSD(T) changes in the reaction without them, in which each proton is for this counted as H₃O⁺ less H₂O. There is none if a species has another form among the waters.", "free_energies": "All methods share the terms for nuclear motion: a rigid rotor with B3LYP-D4's unscaled harmonic vibrations, from differences of its forces, with Grimme's free-rotor entropy for modes under about 100 cm⁻¹. Small imaginary wavenumbers, which waters' nearly free turns often give, count as real. The terms include the spin's multiplicity and the symmetry number, which for a complex and its clusters is that of its donors on the nearest ideal polyhedron, halved if it's chiral and its ligand isn't. A linear complex has the whole molecule's, if that is larger. Other forms, conformers and orbital degeneracy aren't counted. Solutes are at 1 mol/L, and water is the pure liquid.", "energies": "Final energies are single points by PySCF, in the def2-TZVPD basis with density fitting, in SMD's continuum of water at 25 °C, with SMD18's radii for Br and I and at least 2 Å for each metal. Elements past Kr have def2's scalar-relativistic core potentials, and there is no other relativity, no spin–orbit coupling and no counterpoise correction. The second continuum is C-PCM, with 1.2 times the van der Waals radii (1.32 Å for H, and at least 2.4 Å for metals) and no surface tensions. The values in a vacuum are on the same structures. There most ions with two or more negative charges don't bind their last electrons, which only the basis holds in. Open shells are unrestricted. Several fillings of the centre's open shell were tried where its levels lie close.", "water": "With outer waters, a water molecule's chemical potential is the step from (H₂O)₁₂ to (H₂O)₁₃, by the means of about 16 searches of each. Without them, it's that of one molecule in the continuum, at 55.34 mol/L.", "properties": "Charges, spins and Wiberg's bond orders are of ωB97M-V's orbitals in SMD, in intrinsic atomic orbitals that are built on the free atoms' Hartree–Fock orbitals. The frontier levels are that calculation's too, where the lowest empty one is often a diffuse state, and the dipole is about the centre of mass.", "tests": "Of 464 species that were searched again with twice the starts, 13 came out over 14 kJ/mol lower with outer waters, which is 2.5 powers of ten in a constant, and 13 as much higher. The largest fall was 25 kJ/mol. Of 925 searches of outer waters on ions that had several, 1 ended over 25 kJ/mol above their middle one, or the lower of two. Such a stray is left out, but wouldn't be noticed in a complex with a ligand, which nearly always has only one. In 189 reactions with no outer waters, ωB97M-V/def2-QZVPPD was 2.9 kJ/mol from the main method on average (4.2% of their free energies' mean size). In 189 reactions with no outer waters, ωB97M-V by Psi4 was 0.9 kJ/mol from the main method on average (1.3% of their free energies' mean size).", "runs": "The runs below include those on rival forms, whose warnings needn't apply to the forms that are used."}, "results": [{"model": "with 12 outer waters", "equation": "[Cu(H₂O)₆]²⁺ + I⁻ ⇌ [CuI(H₂O)₄]⁺ + 2 H₂O", "known_error": "Against 553 binding constants that were measured, or follow from measured constants, ωB97M-V's values with 12 outer waters were 2.5 powers of ten off on average (50% of their mean size), with a mean error of +1.8. The other methods' average misses were: PBE0-D3(BJ) 3.3, r²SCAN-D4 2.9, CCSD(T) 2.5 (on 131). Between like-charged cases that differ only in the ion or the ligand, the 2741 changes were off by 67% of their measured mean size, and 92% of the 1754 of a power of ten or more had the right sign. Within one oxidation state, the 2708 changes were off by 67% of their measured mean size, and 92% of the 1736 of a power of ten or more had the right sign. The check of ωB97M-V, whose marks were 2 powers of ten, 50% and 85%, was missed. For the 270 with a ligand that we class, like this one, as binding by one donor, the mean error was +0.3, with a standard deviation of 1.9. For the 137 with this case's charges, the mean error was +1.3, with a standard deviation of 2.0. For the 59 with this ion, the mean error was +2.8, with a standard deviation of 2.0. For the 4 with this ligand, the mean error was −0.8.", "scatter": "Independent searches of one solute's outer waters scatter by about 6 kJ/mol, which here is a standard deviation of about 1.3 in the value.", "log₁₀ K of binding": {"ωB97M-V": 1.2, "PBE0-D3(BJ)": 3.2, "r²SCAN-D4": 3.0}, "agreement": "The 3 methods agree in sign, and span 2.0, or 167% of ωB97M-V's value. They share the structures and the model of the water, whose errors aren't in that spread."}, {"model": "with no outer waters", "equation": "[Cu(H₂O)₆]²⁺ + I⁻ ⇌ [CuI(H₂O)₄]⁺ + 2 H₂O", "known_error": "Against 553 binding constants that were measured, or follow from measured constants, ωB97M-V's values with no outer waters were 9.3 powers of ten off on average (185% of their mean size), with a mean error of +9.3. The other methods' average misses were: PBE0-D3(BJ) 10.0, r²SCAN-D4 10.1, LC-ωPBE-D3(BJ) 10.4, CCSD(T) 9.1 (on 188). Between like-charged cases that differ only in the ion or the ligand, the 2741 changes were off by 121% of their measured mean size, and 93% of the 1754 of a power of ten or more had the right sign. Within one oxidation state, the 2708 changes were off by 120% of their measured mean size, and 93% of the 1736 of a power of ten or more had the right sign. The check of ωB97M-V, whose marks were 2 powers of ten, 50% and 85%, was missed. For the 270 with a ligand that we class, like this one, as binding by one donor, the mean error was +6.9, with a standard deviation of 5.1. For the 137 with this case's charges, the mean error was +7.7, with a standard deviation of 4.2. For the 59 with this ion, the mean error was +9.6, with a standard deviation of 5.4. For the 4 with this ligand, the mean error was +4.8.", "log₁₀ K of binding": {"ωB97M-V": 6.4, "PBE0-D3(BJ)": 8.1, "r²SCAN-D4": 8.5, "LC-ωPBE-D3(BJ)": 8.9}, "agreement": "The 4 methods agree in sign, and span 2.5, or 39% of ωB97M-V's value. They share the structures and the model of the water, whose errors aren't in that spread.", "in_another_continuum": {"ωB97M-V in C-PCM": 5.0}}], "free_energy's_parts_kJ_per_mol": {"ωB97M-V energy in a vacuum": -746.4, "ωB97M-V SMD solvation": 746.4, "B3LYP-D4 nuclear motion, with spin and symmetry": -36.4, "total with no outer waters": -36.4, "ωB97M-V change to the model with outer waters": 29.8, "total with 12 outer waters": -6.6}, "species": [{"species": "[Cu(H₂O)₆]²⁺", "spin": "doublet", "spins_tried": ["doublet"], "ωB97M-V_⟨S²⟩": 0.751, "coordination_number": 6, "shape": "octahedral", "bonds_to_the_centre": [{"donor": "H₂O", "B3LYP-D4_lengths_Å": [2.022, 2.025, 2.027, 2.028, 2.302, 2.309], "ωB97M-V_bond_orders": [0.18, 0.18, 0.18, 0.18, 0.07, 0.07]}], "ωB97M-V_charges_e": {"Cu": 1.49, "H₂O, on average": 0.09}, "ωB97M-V_spin_on_the_centre": 0.81, "most_positive_proton": {"on": "O", "ωB97M-V_charge_e": 0.442, "B3LYP-D4_bond_length_Å": 0.973}, "ωB97M-V_levels_eV": {"highest filled": -11.1, "lowest empty": -1.126}, "ωB97M-V_dipole_D": 3.8, "ωB97M-V_SMD_solvation_energy_kJ_per_mol": -919.8, "B3LYP-D4_zero_point_energy_kJ_per_mol": 385.2, "B3LYP-D4_symmetric_stretch_of_the_bonds_to_the_centre_cm⁻¹": 373, "symmetry_number": 24, "searched": {"relaxations by the learned potential": 264, "constitutions ranked by DFT": 8, "forms that DFT began to relax": 6}, "other_forms": [{"form": "[Cu(H₂O)₅]²⁺", "spin": "doublet", "shape": "square pyramidal", "donors": {"H₂O": 5}, "free_energy_above_it_with_no_outer_waters_kJ_per_mol": {"ωB97M-V": 5.5, "PBE0-D3(BJ)": 2.9, "r²SCAN-D4": 5.8, "LC-ωPBE-D3(BJ)": -0.2}}, {"form": "[Cu(H₂O)₄]²⁺", "spin": "doublet", "shape": "square planar", "donors": {"H₂O": 4}, "free_energy_above_it_with_no_outer_waters_kJ_per_mol": {"ωB97M-V": 33.1, "PBE0-D3(BJ)": 29.0, "r²SCAN-D4": 35.6, "LC-ωPBE-D3(BJ)": 23.6}}], "its_clusters_with_outer_waters": [{"hydrogen_bonds_given_to_the_outer_waters": 12, "hydrogen_bonds_taken_from_them": 5, "ωB97M-V_charge_on_them_e": 0.58, "B3LYP-D4_bonds_to_the_centre_Å": {"H₂O": [2.018, 2.023, 2.03, 2.035, 2.403, 2.435]}, "ωB97M-V_chemical_potential_less_that_with_no_outer_waters_kJ_per_mol": -25.5}, {"hydrogen_bonds_given_to_the_outer_waters": 12, "hydrogen_bonds_taken_from_them": 4, "ωB97M-V_charge_on_them_e": 0.6, "B3LYP-D4_bonds_to_the_centre_Å": {"H₂O": [1.963, 1.994, 2.066, 2.082, 2.33, 2.508]}, "ωB97M-V_chemical_potential_less_that_with_no_outer_waters_kJ_per_mol": -27.8}, {"hydrogen_bonds_given_to_the_outer_waters": 12, "hydrogen_bonds_taken_from_them": 4, "ωB97M-V_charge_on_them_e": 0.62, "B3LYP-D4_bonds_to_the_centre_Å": {"H₂O": [2.004, 2.019, 2.022, 2.033, 2.425, 2.428]}, "ωB97M-V_chemical_potential_less_that_with_no_outer_waters_kJ_per_mol": -25.9}]}, {"species": "I⁻", "spin": "singlet", "ωB97M-V_most_negative_donor's_charge_e": -1.0, "ωB97M-V_levels_eV": {"highest filled": -8.031, "lowest empty": 1.075}, "ωB97M-V_dipole_D": 0.0, "ωB97M-V_SMD_solvation_energy_kJ_per_mol": -234.9, "B3LYP-D4_zero_point_energy_kJ_per_mol": 0.0, "symmetry_number": 1, "its_clusters_with_outer_waters": [{"hydrogen_bonds_given_to_the_outer_waters": 0, "hydrogen_bonds_taken_from_them": 4, "ωB97M-V_charge_on_them_e": -0.2, "ωB97M-V_chemical_potential_less_that_with_no_outer_waters_kJ_per_mol": -5.4}, {"hydrogen_bonds_given_to_the_outer_waters": 0, "hydrogen_bonds_taken_from_them": 5, "ωB97M-V_charge_on_them_e": -0.24, "ωB97M-V_chemical_potential_less_that_with_no_outer_waters_kJ_per_mol": -13.8}, {"hydrogen_bonds_given_to_the_outer_waters": 0, "hydrogen_bonds_taken_from_them": 4, "ωB97M-V_charge_on_them_e": -0.22, "ωB97M-V_chemical_potential_less_that_with_no_outer_waters_kJ_per_mol": -7.8}]}, {"species": "[CuI(H₂O)₄]⁺", "spin": "doublet", "spins_tried": ["doublet"], "ωB97M-V_⟨S²⟩": 0.754, "coordination_number": 5, "shape": "square pyramidal", "opposite_each_other": ["H₂O and H₂O", "H₂O and I"], "bonds_to_the_centre": [{"donor": "I", "B3LYP-D4_lengths_Å": [2.626], "ωB97M-V_bond_orders": [0.46]}, {"donor": "H₂O", "B3LYP-D4_lengths_Å": [2.012, 2.012, 2.083, 2.253], "ωB97M-V_bond_orders": [0.19, 0.19, 0.12, 0.07]}], "ωB97M-V_charges_e": {"Cu": 1.32, "I": -0.65, "H₂O, on average": 0.08}, "ωB97M-V_spin_on_the_centre": 0.69, "most_positive_proton": {"on": "O", "ωB97M-V_charge_e": 0.444, "B3LYP-D4_bond_length_Å": 0.974}, "ωB97M-V_levels_eV": {"highest filled": -9.128, "lowest empty": -1.661}, "ωB97M-V_dipole_D": 15.86, "ωB97M-V_SMD_solvation_energy_kJ_per_mol": -346.7, "B3LYP-D4_zero_point_energy_kJ_per_mol": 260.2, "symmetry_number": 1, "searched": {"relaxations by the learned potential": 132, "constitutions ranked by DFT": 4, "forms that DFT began to relax": 6}, "other_forms": [{"form": "[CuI(H₂O)₅]⁺", "spin": "doublet", "shape": "octahedral", "donors": {"I": 1, "H₂O": 5}, "free_energy_above_it_with_no_outer_waters_kJ_per_mol": {"ωB97M-V": 2.4, "PBE0-D3(BJ)": 4.8, "r²SCAN-D4": 2.0, "LC-ωPBE-D3(BJ)": 7.3}}, {"form": "[CuI(H₂O)₃]⁺", "spin": "doublet", "shape": "square planar", "donors": {"I": 1, "H₂O": 3}, "free_energy_above_it_with_no_outer_waters_kJ_per_mol": {"ωB97M-V": 16.2, "PBE0-D3(BJ)": 13.5, "r²SCAN-D4": 17.1, "LC-ωPBE-D3(BJ)": 11.4}}], "B3LYP-D4_harmonic_wavenumbers_cm⁻¹": "30i 40 69 90 101 117 133 145 151 181 188 200 225 290 351 364 394 452 472 507 529 616 666 690 1581 1582 1584 1592 3716 3717 3740 3757 3788 3791 3814 3832", "B3LYP-D4_atoms_Å": "Cu 0.000 0.000 0.000; I 1.715 -1.977 -0.212; O 0.153 0.001 2.006; O 0.023 0.317 -1.987; O -2.079 -0.864 -0.059; O -0.779 1.922 0.194; H -2.657 -0.502 0.632; H -0.644 2.493 -0.581; H 0.409 -0.856 2.390; H -0.855 0.551 -2.338; H 0.317 -0.450 -2.508; H -2.108 -1.825 0.075; H -0.680 0.248 2.446; H -0.417 2.420 0.946", "forms_compared_with_outer_waters": {"about": "Each is from its own search, and as DFT left it. Their free energies are by ωB97M-V and the learned potential's vibrations, and are unsure by about 10 kJ/mol. ", "forms": [{"form": "[CuI(H₂O)₄]⁺", "spin": "doublet", "shape": "square pyramidal", "donors": {"I": 1, "H₂O": 4}, "free_energy_kJ_per_mol": 0}, {"form": "[CuI(H₂O)₅]⁺", "spin": "doublet", "shape": "octahedral", "donors": {"I": 1, "H₂O": 5}, "free_energy_kJ_per_mol": 9}]}, "its_clusters_with_outer_waters": [{"hydrogen_bonds_given_to_the_outer_waters": 8, "hydrogen_bonds_taken_from_them": 2, "ωB97M-V_charge_on_them_e": 0.5, "B3LYP-D4_bonds_to_the_centre_Å": {"I": [2.679], "H₂O": [1.987, 1.989, 2.091, 2.251]}, "ωB97M-V_chemical_potential_less_that_with_no_outer_waters_kJ_per_mol": -23.6}], "the_first_cluster's_B3LYP-D4_atoms_Å": "Cu 0.000 0.000 0.000; I 2.109 -1.638 -0.222; O 0.549 0.495 1.846; O -0.501 -0.202 -1.912; O -1.765 -1.236 0.651; O -0.799 1.928 -0.136; H -1.817 -1.384 1.627; H -1.573 1.922 -0.753; H 0.665 -0.260 2.483; H -1.353 0.282 -2.062; H -0.657 -1.136 -2.248; H -1.793 -2.139 0.250; H -0.112 1.113 2.252; H -1.129 2.228 0.744; O -4.052 0.145 0.240; H -3.254 -0.440 0.332; H -4.798 -0.455 0.086; O -1.887 -3.721 -0.465; H -2.634 -4.302 -0.256; H -1.070 -4.264 -0.360; O -1.109 -2.586 -2.868; H -1.531 -3.012 -2.089; H -0.368 -3.196 -3.091; O 0.859 -4.528 -3.235; H 1.753 -4.198 -3.411; H 0.863 -4.768 -2.281; O 1.876 -0.527 5.937; H 1.877 -1.154 6.678; H 2.807 -0.273 5.832; O -4.022 2.833 -3.794; H -4.617 2.325 -4.368; H -4.586 3.527 -3.415; O -3.535 0.738 2.975; H -3.032 -0.075 3.198; H -3.852 0.580 2.058; O -1.947 -1.541 3.365; H -0.985 -1.573 3.595; H -2.327 -2.373 3.685; O 0.602 -4.872 -0.460; H 0.914 -5.614 0.083; H 1.131 -4.098 -0.177; O 0.757 -1.478 3.656; H 1.198 -1.180 4.493; H 1.236 -2.268 3.361; O -2.748 1.320 -1.886; H -3.241 1.849 -2.556; H -3.402 0.944 -1.252; O -1.385 2.264 2.492; H -1.320 3.041 3.067; H -2.225 1.784 2.737"}], "run_times": ["a search by a learned potential (OrbMol-v2, with a cheap continuum), with single points by B3LYP-D4 in C-PCM water in PySCF, 2 runs (3 to 19 atoms): 18 to 197 s each on 8 vCPUs (AMD EPYC).", "relaxation of the likeliest forms by B3LYP-D4 in C-PCM water, in PySCF, 2 runs (17 to 19 atoms): 597 to 890 s each on 8 vCPUs (AMD EPYC).", "a search by a learned potential (OrbMol-v2, with a cheap continuum), with single points and forces by B3LYP-D4 in C-PCM water in PySCF, 2 runs (17 to 19 atoms): 197 to 230 s each on 8 vCPUs (AMD EPYC).", "relaxation of the likeliest forms by B3LYP-D4 in C-PCM water, in PySCF (3 atoms): 17 s on 4 vCPUs (AMD EPYC).", "vibrations by B3LYP-D4 in C-PCM water, in PySCF (3 atoms): 5 s on 4 vCPUs (AMD EPYC).", "def2-TZVPD single points in PySCF, in four functionals in SMD water, and in ωB97M-V also in C-PCM and a vacuum, 10 runs (1 to 19 atoms): 9 to 613 s each on 4 vCPUs (AMD EPYC, Intel Xeon).", "vibrations by B3LYP-D4 in C-PCM water, in PySCF, 6 runs (11 to 19 atoms): 98 to 415 s each on 16 vCPUs (AMD EPYC, Intel Xeon).", "a search of outer waters by a learned potential (OrbMol-v2, with a cheap continuum), 8 runs (37 to 55 atoms): 407 to 1,164 s each on 32 vCPUs (AMD EPYC, Intel Xeon).", "relaxation with outer waters by B3LYP-D4 in C-PCM water, in PySCF, 8 runs (37 to 55 atoms): 264 to 1,459 s each on 16 vCPUs (AMD EPYC, Intel Xeon).", "vibrations with outer waters by B3LYP-D4 in C-PCM water, in PySCF, 15 runs (37 to 55 atoms): 628 to 2,006 s each on 32 vCPUs (AMD EPYC, Intel Xeon).", "def2-TZVPD single points in PySCF, in three functionals in SMD water, 5 runs (50 to 55 atoms): 1,244 to 2,825 s each on 16 vCPUs (AMD EPYC, Intel Xeon).", "single point by B3LYP-D4 in C-PCM water, in PySCF (1 atoms): 11 s on 4 vCPUs (Intel Xeon).", "def2-TZVPD single points in PySCF, in three functionals in SMD water, 3 runs (37 atoms): 615 to 781 s each on 8 vCPUs (AMD EPYC)."]}